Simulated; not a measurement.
{"formula": "KUO2S", "space_group": "P4mm", "property": "relaxed structure and formation energy", "method": {"name": "r²SCAN", "program": "dft", "known_error": "On compounds of Pa to Cm in our tests, with or without rVV10, it missed over 50 measured formation enthalpies by 0.07 to 0.08 eV per atom and 147 volumes by 2.2% on average. Its competing phases and elements may have used any of our builds. Put on one zero, their energies agreed within 0.13 meV per atom in nine of ten, but about one magnetic run in fifty ended in another state."}, "notes": ["A learned potential took the relaxation's first steps, and DFT finished it. No distortion of lower symmetry was looked for, except any that an order of spins or orbitals brings, so the crystal may be unstable against one.", "The values with spin–orbit coupling rest on a further run, with no atom moved and the spins started along c. All the others leave it out. With Pa to Cm we haven't tested the coupling's effect on the formation energy against measurement, and it can differ much between functionals and between programs.", "The hull is built from a list of measured and predicted phases of these elements, in the same method. Most of those were relaxed by a learned potential and then loosely by DFT, which in a few left the potential's cell as it was.", "In our tests the cohesive energies of Th to Cm missed by up to 1 eV per atom.", "Our list of phases has no other structure of this formula, so none was compared.", "A partly filled 5f shell has several states in r²SCAN, and a calculation can end in one that is up to 0.1 eV per atom above the lowest, with another gap and another ranking of the magnetic orders.", "The moments on uranium are the spins alone, without the orbital moment, which opposes the spin and is usually as large or larger. The real moments on uranium, and their order, may be quite different, or they may vanish.", "Uranium has no stable isotope, so this crystal is radioactive.", "With spin–orbit coupling a gap in r²SCAN is usually too narrow, so it needn't be nearer the real one than the gap without.", "r²SCAN can choose the wrong magnetic order, or give one to a crystal that really has none."], "values": {"formation_energy_eV_per_atom": -2.685, "energy_above_hull_meV_per_atom": 38, "cohesive_energy_eV_per_atom": 5.67, "band_gap_eV": 1.38, "gap_is_direct": false, "least_direct_gap_eV": 1.4, "density_g_per_cm3": 5.78, "volume_Å3_per_atom": 19.59, "magnetic_order": "antiferromagnetic", "kind_of_order_is_decided_in_this_method": true, "net_moment_μB_per_formula_unit": 0.0, "formation_energy_with_spin_orbit_eV_per_atom": -2.709, "band_gap_with_spin_orbit_eV": 0.95, "dimensions_of_bonding": 3, "is_polar": true, "nearest_neighbours_Å": {"U–O": 2.13, "U–S": 2.67, "K–S": 3.04}, "neighbours": {"K": "4 S at 3.04 Å and 4 O at 3.05 Å", "U": "4 O at 2.13 Å and 2 S at 2.67 and 2.73 Å [UO₄S₂ octahedron]", "O": "2 U at 2.13 Å (174° apart) and 2 K at 3.05 Å", "S": "2 U at 2.67 and 2.73 Å (180° apart) and 4 K at 3.04 Å"}, "shortest_distances_of_other_pairs_Å": {"K–U": 3.79}, "lowest_mixture_of_other_formulas": [{"formula": "K2UO2S2", "space_group": "C2/m", "share_of_atoms": 0.7, "formation_energy_eV_per_atom": -2.308, "structure_is_by_analogy": true}, {"formula": "UO2", "space_group": "Cmce", "share_of_atoms": 0.3, "formation_energy_eV_per_atom": -3.691, "structure_is_from": "our own calculations"}], "energy_above_that_mixture_meV_per_atom": 38}, "structure": {"cell": {"a": 4.259, "c": 5.401}, "sites": [["K", "1a", 0, 0, 0], ["U", "1b", 0.5, 0.5, 0.4247], ["O", "2c", 0.5, 0, 0.4053], ["S", "1b", 0.5, 0.5, 0.9191]], "relaxed_in": "r²SCAN", "before_relaxation": {"source": "a calculated one from the Alexandria database", "space_group": "P4mm", "cell": {"a": 4.285, "c": 5.417}, "sites": [["K", "1a", 0, 0, 0], ["U", "1b", 0.5, 0.5, 0.449], ["O", "2c", 0.5, 0, 0.4361], ["S", "1b", 0.5, 0.5, 0.9453]]}}, "notes_on_the_results": {"notes": ["Through its 4 O and 2 S, U shares corners with 6 U (U–O/S–U 174 to 180°). That count leaves out K.", "The formation energy is relative to bcc K, α-U, O₂ molecules and orthorhombic S₈.", "Its gap is called direct or indirect in the zone of the magnetic cell, which is twice as large as the crystal's primitive cell and folds its bands. r²SCAN puts the filled 5f levels of uranium too high and the empty ones too low, so the real gap may be much wider than r²SCAN's, as it was by 1.5 to 2 eV in our tests of three dioxides."]}, "run_times": {"relaxation_and_ground_state": ["The learned potential PET-OMat, first guess at the structure, which DFT may not use (5 atoms): 9 s on 4 vCPUs (AMD EPYC).", "r²SCAN single point, 10 runs (spin-polarised): from 9 s (10 atoms, 32 k-points, light settings) to 29 s (10 atoms, 200 k-points) on 4 vCPUs (Intel Xeon), summing to 2.5 min.", "r²SCAN relaxation (5 atoms, 96 k-points, spin-polarised, 8 steps): 86 s on 4 vCPUs (Intel Xeon).", "r²SCAN single point (5 atoms, 64 k-points, light settings): 6 s on 4 vCPUs (Intel Xeon).", "r²SCAN single point with band energies (10 atoms, 200 k-points, bands at 50 k-points, spin-polarised): 20 s on 16 vCPUs (Intel Xeon).", "r²SCAN single point with band energies, 2 runs (10 atoms, spin-polarised): 21 s (32 k-points, bands at 11 k-points) and 45 s (200 k-points, bands at 28 k-points) on 4 vCPUs (Intel Xeon).", "r²SCAN+SOC single point with band energies (10 atoms, 32 k-points, bands at 11 k-points): 29 s on 4 vCPUs (Intel Xeon).", "r²SCAN+SOC single point with band energies (10 atoms, 32 k-points, with a search for the band edges over many further k-points): 23 s on 16 vCPUs (Intel Xeon).", "Together these used 35 vCPU-minutes."]}}